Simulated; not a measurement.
{"series": "Al through sheets with two chalcogen vacancies, one in each face and as close as they can be", "what_changes": "the sheet", "about": "These values are gathered from the members' own records, and the series may have further members that aren't given here. A pair of members is compared in the methods that have both. The methods disagree on it if two put it in opposite orders, each by more than any stated margin, and it's otherwise too close to tell if one is within that margin. Signs are counted likewise. A percentage is null where the mean size is within the margin. Agreement between methods doesn't show that they're right.", "quantities": [{"quantity": "the barrier for one neutral atom to pass through, from where it lands on the upper face (0 where it falls into the opening; a low one can hide a deep trap, as it leaves out the energy to get away), in eV", "methods_and_checks": ["Plane-wave PAW DFT in our DFT code, on a neutral, free-standing sheet. r²SCAN+rVV10 (in TaS₂ and NbS₂, rev-vdW-DF2) relaxed the minima and paths, which the learned potential PET-MAD-S 1.6 proposed, and the other functionals are single points at its structures. The barriers are unchecked, as we found no measured one for a metal's passage through a known opening. Against related measurements, mostly on supported sheets or bulk crystals, r²SCAN+rVV10 missed two of our marks. Taking a top under the free atom's energy plus 0.3 eV as passable, it gave 4 of 5 reported outcomes (3 of them inferred with DFT's help), but not the only one that was blocked, Au at bilayer silica. For K on graphene it gave a binding 46% (0.46 eV) stronger, and a height just over 7% lower, than those on graphite, against marks of 25% and 7%. It met our marks on 6 bond lengths in graphene's holes (1.2% off on average; 4 are EXAFS fits of N-doped carbon powders) and on adatoms' sites and magnetism (5 of 6 right, but not Co's site). The search can miss a lower path or minimum. A second one, with other random starts and twice the effort, moved 5 of 58 random cases' barriers by over 0.1 eV: one down by 0.4 eV (53%), and four up by 8 to 14%. Another learned potential led DFT to a barrier over 0.1 eV lower in 2 of 27 (by 4 to 5%), and to such a deeper minimum in 1 of 28 (by 7% of its binding). Cells about twice as large moved 10 barriers by 0.05 eV on average (1.5% of their mean, but 45% of the smallest), and their binding energies by up to 7%, though the cases that depend most on the k-mesh weren't among them. In 4 cases VASP, on the same structures, differed by up to 0.02 eV in the barrier (at most 8%) and up to 0.13 eV in the binding energy (29% of that one)."], "members": [{"member": "monolayer 1H-MoSe₂", "note": "From above the atom can stop at a height of 2.6 Å, but a way that never rises more than 0.1 eV above that leads on to a minimum that is 0.11 eV lower, in r²SCAN+rVV10 on the coarser k-mesh. So that minimum is taken as the landing.", "r²SCAN+rVV10": 1.54, "HSE06+rVV10": 1.49, "rev-vdW-DF2": 1.51, "RPBE": 1.53}, {"member": "monolayer 1H-MoS₂", "note": "In r²SCAN+rVV10 the cell's moment is 3 μB at the upper landing and 1 at the top, so the barrier assumes that the spin changes freely on the way.", "r²SCAN+rVV10": 2.5, "HSE06+rVV10": 2.36, "rev-vdW-DF2": 2.39, "RPBE": 2.49}, {"member": "monolayer 1H-MoTe₂", "note": "From above the atom can stop at a height of 2.0 Å, but a way that never rises more than 0.1 eV above that leads on to a minimum that is 0.15 eV lower, in r²SCAN+rVV10 on the coarser k-mesh. So that minimum is taken as the landing. A trap lies on the path, out of which the atom has to climb about 1.0 eV in r²SCAN+rVV10, more than the barrier from above. In r²SCAN+rVV10 the opening holds the atom 2.1 eV more tightly than the perfect sheet does, so getting away costs more than passing. The finer k-mesh moved r²SCAN+rVV10's barrier from 0.29 to 0.35 eV, so it probably depends on the cell's size too.", "r²SCAN+rVV10": 0.35, "HSE06+rVV10": 0.26, "rev-vdW-DF2": 0.37, "RPBE": 0.36}, {"member": "monolayer 1H-NbS₂", "rev-vdW-DF2": 1.68, "RPBE": 1.57}, {"member": "monolayer 1H-TaS₂", "rev-vdW-DF2": 1.99, "r²SCAN+rVV10": 2.15, "RPBE": 1.9}, {"member": "monolayer 1H-WSe₂", "note": "In r²SCAN+rVV10 the cell's moment is 3 μB at the upper landing and 1 at the top, so the barrier assumes that the spin changes freely on the way.", "r²SCAN+rVV10": 1.93, "HSE06+rVV10": 1.87, "rev-vdW-DF2": 1.84, "RPBE": 1.99}, {"member": "monolayer 1H-WS₂", "note": "In r²SCAN+rVV10 the cell's moment is 3 μB at the upper landing and 1 at the top, so the barrier assumes that the spin changes freely on the way.", "r²SCAN+rVV10": 3.11, "HSE06+rVV10": 2.89, "rev-vdW-DF2": 3.13, "RPBE": 3.39}, {"member": "monolayer 1T-HfSe₂", "r²SCAN+rVV10": 0.56, "HSE06+rVV10": 0.56, "rev-vdW-DF2": 0.52, "RPBE": 0.75}, {"member": "monolayer 1T-HfS₂", "r²SCAN+rVV10": 0.88, "HSE06+rVV10": 0.73, "rev-vdW-DF2": 0.91, "RPBE": 1.05}, {"member": "monolayer 1T-PtSe₂", "r²SCAN+rVV10": 0.88, "HSE06+rVV10": 0.9, "rev-vdW-DF2": 0.77, "RPBE": 0.73}, {"member": "monolayer 1T-PtS₂", "note": "A trap lies on the path, out of which the atom has to climb about 1.7 eV in r²SCAN+rVV10, more than the barrier from above. In r²SCAN+rVV10 the opening holds the atom 3.5 eV more tightly than the perfect sheet does, so getting away costs more than passing. ", "r²SCAN+rVV10": 0.58, "HSE06+rVV10": 0.56, "rev-vdW-DF2": 0.53, "RPBE": 0.51}, {"member": "monolayer 1T-SnS₂", "note": "A trap lies on the path, out of which the atom has to climb about 1.7 eV in r²SCAN+rVV10, more than the barrier from above.", "r²SCAN+rVV10": 1.54, "HSE06+rVV10": 1.47, "rev-vdW-DF2": 1.51, "RPBE": 1.48}, {"member": "monolayer 1T-TiS₂", "note": "In r²SCAN+rVV10 the cell's moment is 5 μB at the upper landing and 3 at the top, so the barrier assumes that the spin changes freely on the way. ", "r²SCAN+rVV10": 1.35, "HSE06+rVV10": 1.52, "rev-vdW-DF2": 1.22, "RPBE": 1.45}, {"member": "monolayer 1T-ZrS₂", "r²SCAN+rVV10": 0.85, "HSE06+rVV10": 0.56, "rev-vdW-DF2": 0.84, "RPBE": 0.92}]}, {"quantity": "the atom's binding energy in the deepest minimum that was found at the opening with the sheet's atoms in their places, from the free atom (positive where it binds), in eV", "methods_and_checks": ["Plane-wave PAW DFT in our DFT code, on a neutral, free-standing sheet. r²SCAN+rVV10 (in TaS₂ and NbS₂, rev-vdW-DF2) relaxed the minima and paths, which the learned potential PET-MAD-S 1.6 proposed, and the other functionals are single points at its structures. The barriers are unchecked, as we found no measured one for a metal's passage through a known opening. Against related measurements, mostly on supported sheets or bulk crystals, r²SCAN+rVV10 missed two of our marks. Taking a top under the free atom's energy plus 0.3 eV as passable, it gave 4 of 5 reported outcomes (3 of them inferred with DFT's help), but not the only one that was blocked, Au at bilayer silica. For K on graphene it gave a binding 46% (0.46 eV) stronger, and a height just over 7% lower, than those on graphite, against marks of 25% and 7%. It met our marks on 6 bond lengths in graphene's holes (1.2% off on average; 4 are EXAFS fits of N-doped carbon powders) and on adatoms' sites and magnetism (5 of 6 right, but not Co's site). The search can miss a lower path or minimum. A second one, with other random starts and twice the effort, moved 5 of 58 random cases' barriers by over 0.1 eV: one down by 0.4 eV (53%), and four up by 8 to 14%. Another learned potential led DFT to a barrier over 0.1 eV lower in 2 of 27 (by 4 to 5%), and to such a deeper minimum in 1 of 28 (by 7% of its binding). Cells about twice as large moved 10 barriers by 0.05 eV on average (1.5% of their mean, but 45% of the smallest), and their binding energies by up to 7%, though the cases that depend most on the k-mesh weren't among them. In 4 cases VASP, on the same structures, differed by up to 0.02 eV in the barrier (at most 8%) and up to 0.13 eV in the binding energy (29% of that one)."], "members": [{"member": "monolayer 1H-MoSe₂", "r²SCAN+rVV10": 2.54, "HSE06+rVV10": 2.95, "rev-vdW-DF2": 2.22, "RPBE": 1.71}, {"member": "monolayer 1H-MoS₂", "r²SCAN+rVV10": 2.6, "HSE06+rVV10": 2.92, "rev-vdW-DF2": 2.22, "RPBE": 1.76}, {"member": "monolayer 1H-MoTe₂", "note": "In its deepest minimum the guest has taken the site of one Mo, which it has pushed 2.0 Å away. That minimum still counts, as that atom keeps at least half of its bonds. The finer k-mesh moved r²SCAN+rVV10's barrier from 0.29 to 0.35 eV, so it probably depends on the cell's size too.", "r²SCAN+rVV10": 3.58, "HSE06+rVV10": 4.31, "rev-vdW-DF2": 3.14, "RPBE": 2.66}, {"member": "monolayer 1H-NbS₂", "rev-vdW-DF2": 3.89, "r²SCAN+rVV10": 4.18, "RPBE": 3.44}, {"member": "monolayer 1H-TaS₂", "rev-vdW-DF2": 3.71, "r²SCAN+rVV10": 3.93, "RPBE": 3.21}, {"member": "monolayer 1H-WSe₂", "r²SCAN+rVV10": 2.29, "HSE06+rVV10": 2.49, "rev-vdW-DF2": 1.89, "RPBE": 1.47}, {"member": "monolayer 1H-WS₂", "r²SCAN+rVV10": 2.23, "HSE06+rVV10": 2.44, "rev-vdW-DF2": 1.86, "RPBE": 1.4}, {"member": "monolayer 1T-HfSe₂", "r²SCAN+rVV10": 3.03, "HSE06+rVV10": 3.07, "rev-vdW-DF2": 2.77, "RPBE": 2.46}, {"member": "monolayer 1T-HfS₂", "r²SCAN+rVV10": 2.91, "HSE06+rVV10": 2.94, "rev-vdW-DF2": 2.66, "RPBE": 2.32}, {"member": "monolayer 1T-PtSe₂", "r²SCAN+rVV10": 5.19, "HSE06+rVV10": 5.26, "rev-vdW-DF2": 4.6, "RPBE": 4.0}, {"member": "monolayer 1T-PtS₂", "note": "In r²SCAN+rVV10 a minimum with an atom of the sheet out of its place lies 0.11 eV deeper. ", "r²SCAN+rVV10": 5.36, "HSE06+rVV10": 5.45, "rev-vdW-DF2": 4.77, "RPBE": 4.34}, {"member": "monolayer 1T-SnS₂", "note": "In r²SCAN+rVV10 a minimum with an atom of the sheet out of its place lies 0.33 eV deeper.", "r²SCAN+rVV10": 3.62, "HSE06+rVV10": 3.57, "rev-vdW-DF2": 3.28, "RPBE": 2.84}, {"member": "monolayer 1T-TiS₂", "r²SCAN+rVV10": 3.13, "HSE06+rVV10": 3.25, "rev-vdW-DF2": 3.01, "RPBE": 2.62}, {"member": "monolayer 1T-ZrS₂", "r²SCAN+rVV10": 2.92, "HSE06+rVV10": 2.87, "rev-vdW-DF2": 2.67, "RPBE": 2.31}], "agreement": {"margin": 0.1, "all methods": {"on_each_member's_sign": {"agree": 14, "disagree": 0}, "on_each_pair's_order": {"agree": 80, "disagree": 1, "too_close_to_tell": 10}}, "rev-vdW-DF2 against r²SCAN+rVV10": {"on_each_member's_sign": {"agree": 14, "disagree": 0}, "on_each_pair's_order": {"agree": 85, "disagree": 0, "too_close_to_tell": 6}, "mean_difference": -0.344, "mean_absolute_difference_as_percent_of_the_mean_size": 10.1, "mean_absolute_difference_in_changes_between_members_as_percent_of_their_mean_size": 13.5}, "RPBE against r²SCAN+rVV10": {"on_each_member's_sign": {"agree": 14, "disagree": 0}, "on_each_pair's_order": {"agree": 85, "disagree": 0, "too_close_to_tell": 6}, "mean_difference": -0.784, "mean_absolute_difference_as_percent_of_the_mean_size": 23.1, "mean_absolute_difference_in_changes_between_members_as_percent_of_their_mean_size": 18.8}, "HSE06+rVV10 against r²SCAN+rVV10": {"on_each_member's_sign": {"agree": 12, "disagree": 0}, "on_each_pair's_order": {"agree": 57, "disagree": 0, "too_close_to_tell": 9}, "mean_difference": 0.177, "mean_absolute_difference_as_percent_of_the_mean_size": 5.9, "mean_absolute_difference_in_changes_between_members_as_percent_of_their_mean_size": 21.7}}}]}